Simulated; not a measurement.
{"formula": "NiAu2GaO6", "space_group": "C2/c", "property": "magnetic ground state among collinear orders", "method": {"name": "r²SCAN+U (U = 2.4 eV on Ni)", "program": "dft", "known_error": "On oxides and halides with a U in our tests, it told rightly whether a magnet has a net moment or is an antiferromagnet in 158 of 184, missed measured ordered moments by 0.3 μB on average, and gave an order to 10 of 11 that really have none. Its competing phases and elements may have used any of our builds. Put on one zero, their energies agreed within 0.13 meV per atom in nine of ten, but about one magnetic run in fifty ended in another state."}, "notes": ["The moments are spins alone, and a site's is that within a sphere whose radius is about 0.4 of its atom's shortest bond.", "A label such as O1 counts that element's sites, in the structure's order.", "The values with spin–orbit coupling rest on a further run, with no atom moved and the spins started along c. All the others leave it out.", "In our tests on oxides, the gap in r²SCAN with a U missed measured ones by 0.5 eV on average, and was about as often too wide as too narrow."], "caution": "Some of these results are doubtful; see the notes after them.", "values": {"magnetic_order": "antiferromagnetic", "kind_of_order_is_decided_in_this_method": true, "net_moment_μB_per_formula_unit": 0.0, "site_moments_μB": {"Ni": [1.0, -1.0], "O1": [0.05, -0.05], "O2": [0.08, -0.08]}, "with_spin_orbit": {"sizes_of_spin_moments_μB": {"Ni": 1.0}}, "without_it_on_the_same_k_points": {"sizes_of_spin_moments_μB": {"Ni": 1.0}}, "list_of_orders": [{"order": "the ground state's order (spins opposed in all of the Ni–Ni pairs at 3.26 Å, none at 6.08 Å and all at 6.69 Å)", "energy_meV_per_magnetic_atom": -7.6}, {"order": "spins opposed in all of the Ni–Ni pairs at 3.26 Å, half at 6.08 Å and half at 6.69 Å", "energy_meV_per_magnetic_atom": -5.8}, {"order": "spins opposed in all of the Ni–Ni pairs at 3.26 Å, all at 6.08 Å and none at 6.69 Å", "energy_meV_per_magnetic_atom": -4.0}, {"order": "spins opposed in half of the Ni–Ni pairs at 3.26 Å, none at 6.08 Å and half at 6.69 Å", "energy_meV_per_magnetic_atom": -3.9}, {"order": "parallel spins", "energy_meV_per_magnetic_atom": 0}]}, "structure": {"cell": {"a": 11.226, "b": 7.268, "c": 5.643, "beta": 102}, "sites": [["Ni", "4e", 0, 0.112, 0.25], ["Au", "8f", 0.2418, 0.3628, 0.2415], ["Ga", "4e", 0, 0.7031, 0.25], ["O", "8f", 0.0715, 0.2965, 0.0991], ["O", "8f", 0.0857, 0.0778, 0.6281], ["O", "8f", 0.169, 0.3843, 0.7152]], "relaxed_in": "r²SCAN+U (U = 2.4 eV on Ni)", "starting_structure": "a calculated one from the Alexandria database"}, "ground_state": {"method": "r²SCAN+U", "program": "dft", "energy_above_hull_meV_per_atom": 113}, "notes_on_the_results": {"notes": ["By their coarse meshes of k-points, the list's energies can be several meV off.", "Spins are opposed in all of the Ni–Ni pairs at 3.26 Å. The spins form alternating (1 0 −1) layers, 2.7 Å apart.", "This is the lowest state found from 11 collinear starts. The list's distances and energies, per Ni, are from rougher runs with fewer k-points, on the structure relaxed from parallel spins. With the full k-points, and relaxed only where that promised a gain, this state lies 7.6 meV per Ni below parallel spins. Relaxing this order promised next to no gain, so its structure is the one to which the parallel start relaxed. The list leaves out further states, from −2.5 up.", "The electrons with a U may settle in several states, and this is the lowest that a search found in this cell."]}}